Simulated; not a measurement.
{"formula": "BaCaLaSbO6", "space_group": "P-1", "property": "infrared spectrum", "method": {"name": "r²SCAN, from the harmonic vibrations at Γ and the Born charges", "program": "dft", "known_error": "In our tests of r²SCAN on 200 measured infrared and Raman lines of 41 crystals, half of the frequencies were within 1.6% and nine in ten within 7%, soft ones worst, but no intensity was compared with a measurement."}, "notes": ["By symmetry, the optical modes are 24Ag, seen in Raman spectra alone; and 33Au, seen in infrared spectra alone.", "Only a few kinds of bond are examined in naming a mode's motion, so it may also stretch others.", "The lines are at their harmonic, transverse frequencies. Stability away from Γ wasn't calculated. Intensities are areas, averaged over directions and for a mole of the formula as it's written. A relative one has the largest as 100, and is null where symmetry forbids the line. Only the main shares of the kinetic energy are given.", "The values leave out spin–orbit coupling.", "The remaining notes are on the crystal's structure and ground state.", "The gap in r²SCAN is typically 20 to 30% too narrow, by our tests."], "caution": "Some of these results are doubtful; see the notes after them.", "structure": {"cell": {"a": 5.957, "b": 5.987, "c": 8.541, "alpha": 90.33, "beta": 90.42, "gamma": 90.24}, "sites": [["Ba", "2i", 0.0082, 0.5271, 0.75], ["Ca", "2i", 0.4984, 0.9698, 0.2452], ["La", "1a", 0, 0, 0], ["La", "1h", 0.5, 0.5, 0.5], ["Sb", "1b", 0, 0, 0.5], ["Sb", "1e", 0.5, 0.5, 0], ["O", "2i", 0.1009, 0.9871, 0.2741], ["O", "2i", 0.1787, 0.2767, 0.5256], ["O", "2i", 0.2218, 0.3202, 0.9846], ["O", "2i", 0.2752, 0.8256, 0.5644], ["O", "2i", 0.3323, 0.7823, 0.9431], ["O", "2i", 0.4473, 0.5695, 0.2269]], "relaxed_in": "r²SCAN", "starting_structure": "a calculated one from the Alexandria database"}, "values": {"infrared_active_lines": 33, "strongest_line_cm-1": 603, "its_intensity_km_per_mol": 1140, "total_intensity_km_per_mol": 8409, "highest_polar_longitudinal_frequency_cm-1": 715, "lines": [{"frequency_cm-1": 52, "symmetry": "Ag", "relative_intensity": null, "raman_active": true, "kinetic_energy": "O 51%, Ba 31%, Ca 18%"}, {"frequency_cm-1": 69, "symmetry": "Au", "relative_intensity": 17, "raman_active": false, "kinetic_energy": "Ca 43%, O 24%"}, {"frequency_cm-1": 74, "symmetry": "Au", "relative_intensity": 2, "raman_active": false, "kinetic_energy": "La 48%, Ba 37%"}, {"frequency_cm-1": 83, "symmetry": "Au", "relative_intensity": 5, "raman_active": false, "kinetic_energy": "La 46%, Ca 24%, Ba 22%"}, {"frequency_cm-1": 87, "symmetry": "Ag", "relative_intensity": null, "raman_active": true, "kinetic_energy": "Ba 90%"}, {"frequency_cm-1": 99, "symmetry": "Ag", "relative_intensity": null, "raman_active": true, "kinetic_energy": "Ca 54%, O 43%"}, {"frequency_cm-1": 103, "symmetry": "Au", "relative_intensity": 5, "raman_active": false, "kinetic_energy": "Sb 39%, O 22%, Ba 19%", "motion": "shifts SbO₆ groups"}, {"frequency_cm-1": 117, "symmetry": "Au", "relative_intensity": 4, "raman_active": false, "kinetic_energy": "Sb 27%, Ca 24%, Ba 21%"}, {"frequency_cm-1": 120, "symmetry": "Au", "relative_intensity": 0, "raman_active": false, "kinetic_energy": "La 70%, Sb 23%"}, {"frequency_cm-1": 124, "symmetry": "Ag", "relative_intensity": null, "raman_active": true, "kinetic_energy": "Ba 68%, O 25%"}, {"frequency_cm-1": 134, "symmetry": "Au", "relative_intensity": 21, "raman_active": false, "kinetic_energy": "Ba 47%, O 16%, La 15%"}, {"frequency_cm-1": 138, "symmetry": "Ag", "relative_intensity": null, "raman_active": true, "kinetic_energy": "Ba 87%"}, {"frequency_cm-1": 140, "symmetry": "Au", "relative_intensity": 27, "raman_active": false, "kinetic_energy": "Ba 36%, O 21%, Sb 17%"}, {"frequency_cm-1": 151, "symmetry": "Au", "relative_intensity": 15, "raman_active": false, "kinetic_energy": "Sb 28%, O 24%, La 21%"}, {"frequency_cm-1": 157, "symmetry": "Au", "relative_intensity": 19, "raman_active": false, "kinetic_energy": "La 60%, O 15%"}, {"frequency_cm-1": 163, "symmetry": "Ag", "relative_intensity": null, "raman_active": true, "kinetic_energy": "O 79%", "motion": "turns SbO₆ groups"}, {"frequency_cm-1": 167, "symmetry": "Ag", "relative_intensity": null, "raman_active": true, "kinetic_energy": "Ca 48%, O 47%"}, {"frequency_cm-1": 173, "symmetry": "Au", "relative_intensity": 31, "raman_active": false, "kinetic_energy": "La 41%, O 25%, Sb 24%"}, {"frequency_cm-1": 175, "symmetry": "Ag", "relative_intensity": null, "raman_active": true, "kinetic_energy": "Ca 53%, O 46%"}, {"frequency_cm-1": 178, "symmetry": "Au", "relative_intensity": 14, "raman_active": false, "kinetic_energy": "Sb 40%, La 30%, O 29%", "motion": "shifts SbO₆ groups"}, {"frequency_cm-1": 189, "symmetry": "Au", "relative_intensity": 23, "raman_active": false, "kinetic_energy": "La 58%, O 25%"}, {"frequency_cm-1": 202, "symmetry": "Ag", "relative_intensity": null, "raman_active": true, "kinetic_energy": "O 68%, Ca 29%", "motion": "turns SbO₆ groups"}, {"frequency_cm-1": 204, "symmetry": "Au", "relative_intensity": 1, "raman_active": false, "kinetic_energy": "O 41%, La 32%, Ca 17%"}, {"frequency_cm-1": 220, "symmetry": "Au", "relative_intensity": 33, "raman_active": false, "kinetic_energy": "Ca 50%, O 29%"}, {"frequency_cm-1": 221, "symmetry": "Ag", "relative_intensity": null, "raman_active": true, "kinetic_energy": "O 61%, Ca 38%", "motion": "turns SbO₆ groups"}, {"frequency_cm-1": 232, "symmetry": "Ag", "relative_intensity": null, "raman_active": true, "kinetic_energy": "O 73%, Ca 24%", "motion": "turns SbO₆ groups"}, {"frequency_cm-1": 240, "symmetry": "Au", "relative_intensity": 1, "raman_active": false, "kinetic_energy": "O 75%", "motion": "bends SbO₆ groups"}, {"frequency_cm-1": 256, "symmetry": "Au", "relative_intensity": 0, "raman_active": false, "kinetic_energy": "O 84%", "motion": "bends SbO₆ groups"}, {"frequency_cm-1": 265, "symmetry": "Ag", "relative_intensity": null, "raman_active": true, "kinetic_energy": "O 97%", "motion": "turns SbO₆ groups"}, {"frequency_cm-1": 270, "symmetry": "Au", "relative_intensity": 5, "raman_active": false, "kinetic_energy": "O 85%", "motion": "bends SbO₆ groups"}, {"frequency_cm-1": 273, "symmetry": "Au", "relative_intensity": 8, "raman_active": false, "kinetic_energy": "O 92%", "motion": "bends SbO₆ groups"}, {"frequency_cm-1": 276, "symmetry": "Au", "relative_intensity": 4, "raman_active": false, "kinetic_energy": "O 88%", "motion": "bends SbO₆ groups"}, {"frequency_cm-1": 310, "symmetry": "Au", "relative_intensity": 3, "raman_active": false, "kinetic_energy": "O 81%", "motion": "bends SbO₆ groups"}, {"frequency_cm-1": 320, "symmetry": "Au", "relative_intensity": 87, "raman_active": false, "kinetic_energy": "O 52%, Sb 44%", "motion": "bends SbO₆ groups"}, {"frequency_cm-1": 334, "symmetry": "Au", "relative_intensity": 87, "raman_active": false, "kinetic_energy": "O 62%, Sb 36%", "motion": "bends SbO₆ groups"}, {"frequency_cm-1": 345, "symmetry": "Ag", "relative_intensity": null, "raman_active": true, "kinetic_energy": "O 97%", "motion": "bends SbO₆ groups"}, {"frequency_cm-1": 347, "symmetry": "Au", "relative_intensity": 73, "raman_active": false, "kinetic_energy": "O 59%, Sb 38%", "motion": "bends SbO₆ groups"}, {"frequency_cm-1": 354, "symmetry": "Ag", "relative_intensity": null, "raman_active": true, "kinetic_energy": "O 99%", "motion": "bends SbO₆ groups"}, {"frequency_cm-1": 367, "symmetry": "Au", "relative_intensity": 3, "raman_active": false, "kinetic_energy": "O 61%, Sb 30%", "motion": "bends SbO₆ groups"}, {"frequency_cm-1": 371, "symmetry": "Au", "relative_intensity": 0, "raman_active": false, "kinetic_energy": "O 61%, Sb 30%", "motion": "bends SbO₆ groups"}, {"frequency_cm-1": 382, "symmetry": "Ag", "relative_intensity": null, "raman_active": true, "kinetic_energy": "O 99%", "motion": "bends SbO₆ groups"}, {"frequency_cm-1": 386, "symmetry": "Ag", "relative_intensity": null, "raman_active": true, "kinetic_energy": "O 100%", "motion": "bends SbO₆ groups"}, {"frequency_cm-1": 390, "symmetry": "Ag", "relative_intensity": null, "raman_active": true, "kinetic_energy": "O 99%", "motion": "bends SbO₆ groups"}, {"frequency_cm-1": 421, "symmetry": "Ag", "relative_intensity": null, "raman_active": true, "kinetic_energy": "O 100%", "motion": "bends SbO₆ groups"}, {"frequency_cm-1": 440, "symmetry": "Au", "relative_intensity": 1, "raman_active": false, "kinetic_energy": "O 80%, Sb 16%", "motion": "bends SbO₆ groups"}, {"frequency_cm-1": 486, "symmetry": "Ag", "relative_intensity": null, "raman_active": true, "kinetic_energy": "O 100%", "motion": "stretches Sb–O antisymmetrically"}, {"frequency_cm-1": 502, "symmetry": "Ag", "relative_intensity": null, "raman_active": true, "kinetic_energy": "O 100%", "motion": "stretches Sb–O antisymmetrically"}, {"frequency_cm-1": 522, "symmetry": "Ag", "relative_intensity": null, "raman_active": true, "kinetic_energy": "O 100%", "motion": "stretches Sb–O antisymmetrically"}, {"frequency_cm-1": 523, "symmetry": "Au", "relative_intensity": 36, "raman_active": false, "kinetic_energy": "O 95%", "motion": "stretches Sb–O antisymmetrically"}, {"frequency_cm-1": 525, "symmetry": "Au", "relative_intensity": 53, "raman_active": false, "kinetic_energy": "O 95%", "motion": "stretches Sb–O antisymmetrically"}, {"frequency_cm-1": 527, "symmetry": "Au", "relative_intensity": 6, "raman_active": false, "kinetic_energy": "O 95%", "motion": "stretches Sb–O antisymmetrically"}, {"frequency_cm-1": 550, "symmetry": "Au", "relative_intensity": 48, "raman_active": false, "kinetic_energy": "O 94%", "motion": "stretches Sb–O antisymmetrically"}, {"frequency_cm-1": 602, "symmetry": "Au", "relative_intensity": 1, "raman_active": false, "kinetic_energy": "O 93%", "motion": "stretches Sb–O antisymmetrically"}, {"frequency_cm-1": 603, "symmetry": "Au", "relative_intensity": 100, "raman_active": false, "kinetic_energy": "O 93%", "motion": "stretches Sb–O antisymmetrically"}, {"frequency_cm-1": 636, "symmetry": "Ag", "relative_intensity": null, "raman_active": true, "kinetic_energy": "O 98%", "motion": "stretches Sb–O antisymmetrically"}, {"frequency_cm-1": 694, "symmetry": "Ag", "relative_intensity": null, "raman_active": true, "kinetic_energy": "O 100%", "motion": "stretches Sb–O"}, {"frequency_cm-1": 704, "symmetry": "Ag", "relative_intensity": null, "raman_active": true, "kinetic_energy": "O 100%", "motion": "stretches Sb–O symmetrically"}]}, "ground_state": {"method": "r²SCAN", "program": "dft", "energy_above_hull_meV_per_atom": 75, "magnetic_order": "none"}, "notes_on_the_results": {"notes": ["The second strongest line, at 320 cm⁻¹, is 87% as strong as the strongest, so a small error could make them change places.", "The Born charges, as means over directions and each element's atoms, are 2.65 for Ba, 2.48 for Ca, 4.30 for La, 4.97 for Sb and −2.40 for O. A line's dipole needn't follow from the mean Born charges, since their principal values run from −3.49 to −1.81 for O."]}, "run_times": {"this_property": ["r²SCAN DFPT Γ-point phonons, permittivity and Born charges with their ground state (20 atoms, 36 k-points, further k-points of its own for the field's response): 79 s on 16 vCPUs (Intel Xeon)."]}}